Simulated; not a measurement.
{"formula": "Mn2Al3Si3O11(OH)3", "space_group": "P2_1/m", "property": "the elastic constants, and the bulk, shear and Young's moduli", "method": {"name": "small strains, starting from the crystal as relaxed in PBE+D3", "program": "our DFT code", "run_in": "PBE+D3", "as_run": ["Our DFT code strained the relaxed crystal, in PBE+D3."], "in_general": "The cell is strained slightly along each independent direction, its atoms are relaxed, and the elastic constants are read from the stresses, in the ground state's own method and magnetic order. The moduli are Hill's means for a dense polycrystal at 0 K. They say how a perfect crystal gives at first, and nothing of when it yields or breaks. Our DFT code, VASP or ABINIT gives the forces and stresses, and our own scripts fit the constants to them. Outside our DFT code they also relax the atoms, and they correct VASP's stress for its cutoff.", "caveats": ["This is ideal sursassite. The mineral also holds some Ca, Mg and Fe."]}, "notes": ["Our DFT code strained the relaxed crystal, in PBE+D3."], "caution": "Some of these results are doubtful; see the notes after them.", "structure": {"cell": {"a": 8.669, "b": 5.768, "c": 9.683, "beta": 109.18}, "sites": [["Mn", "2e", 0.2487, 0.25, 0.3287], ["Mn", "2e", 0.3344, 0.25, 0.6881], ["Al", "2a", 0, 0, 0], ["Al", "2b", 0.5, 0, 0], ["Al", "2c", 0, 0, 0.5], ["H", "2e", 0.0555, 0.25, 0.7356], ["H", "2e", 0.2101, 0.25, 0.9703], ["H", "2e", 0.4471, 0.25, 0.1776], ["Si", "2e", 0.6557, 0.25, 0.4869], ["Si", "2e", 0.707, 0.25, 0.8049], ["Si", "2e", 0.8066, 0.25, 0.1945], ["O", "2e", 0.0588, 0.25, 0.6325], ["O", "2e", 0.0892, 0.25, 0.9233], ["O", "2e", 0.4107, 0.25, 0.067], ["O", "2e", 0.4921, 0.25, 0.3483], ["O", "2e", 0.5719, 0.25, 0.8932], ["O", "2e", 0.588, 0.25, 0.6306], ["O", "2e", 0.9109, 0.25, 0.0806], ["O", "2e", 0.9509, 0.25, 0.3604], ["O", "4f", 0.1846, 0.5149, 0.1703], ["O", "4f", 0.229, 0.5123, 0.5008], ["O", "4f", 0.3092, 0.5211, 0.8313]], "relaxed_in": "PBE+D3", "starting_structure": "a measured one from the Crystallography Open Database"}, "values": {"bulk_modulus_in_GPa": 137, "shear_modulus_in_GPa": 78, "Young's_modulus_in_GPa": 196}, "notes_on_the_results": {"notes": ["Elastic constants in GPa (atoms relaxed under strains of about 1%, x along a and y in the plane of a and b, averaged over magnetic domains): C₁₁ = 219, C₁₂ = 89.9, C₁₃ = 81.8, C₂₂ = 281, C₂₃ = 66.0, C₃₃ = 268, C₄₄ = 59.8, C₅₅ = 78.1, C₆₆ = 86.4, C₁₅ = 21.2, C₂₅ = 15.5, C₃₅ = −1.4, C₄₆ = 15.7.", "A polycrystal, by Hill's mean: bulk modulus 137 GPa, shear modulus 77.6 GPa, Young's modulus 196 GPa, Poisson's ratio 0.26."], "on_the_method": {"caveats": ["D3's coefficients change steeply with this crystal's size, which may have given it a false cell, energy, modulus or magnetic order."]}}, "run_times": {"this_calculation": ["Our DFT code, PBE+D3 relaxation in a fixed cell for the elastic constants, 13 runs (100 atoms, 24 k-points, spin-polarised): from 71 s (5 steps) to 6.5 min (6 steps) on 16 vCPUs, summing to 35 min."]}}